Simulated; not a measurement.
{"formula": "BaSr2Au9", "space_group": "R-3m", "property": "optical response and colour of a metal", "method": {"name": "r²SCAN", "program": "dft", "known_error": "In our tests on 21 metals, its reflectance near 633 nm missed the measured one by 4 percentage points in the median, but by 19 to 28 in copper, TiN and AuAl₂, and in an earlier test by 38 in VN."}, "notes": ["The spectrum is that of independent particles, without local fields or spin–orbit coupling. The free electrons' damping isn't calculated, but taken as 0.1 eV. The transitions between bands are smeared by 0.1 eV, and their lifetimes, which would smooth peaks and dips, are left out.", "A reflectance is a flat surface's at normal incidence, and the colour is that of its mirror reflection in daylight. They and ε are means over polarisations. The film is free-standing and has that mean ε, and the sunlight is AM1.5G. The sphere is far smaller than the wavelength, and a value for a range is a mean over photon energy.", "r²SCAN puts the filled d bands of Au too high, so any transitions from them begin too low, in a true metal by some tenths of an eV.", "The lowest plasmon is taken as the first energy at which ε₁ rises through zero with an ε₂ under 2, or under 5 if that zero is sharp."], "structure": {"cell": {"a": 5.775, "c": 28.039}, "sites": [["Ba", "3a", 0, 0, 0], ["Sr", "6c", 0, 0, 0.1426], ["Au", "3b", 0, 0, 0.5], ["Au", "6c", 0, 0, 0.3326], ["Au", "18h", 0.1657, 0.8343, 0.2489]], "relaxed_in": "r²SCAN", "starting_structure": "a calculated one from the Alexandria database"}, "values": {"unscreened_plasma_energy_of_free_electrons_eV": 3.86, "least_unscreened_plasma_energy_over_polarisations_eV": 3.73, "polarisation_of_plasmon_and_onset": "none, as they are those of the mean ε", "lowest_plasmon_eV": null, "interband_onset_eV": null, "reflectance_percent": {"450 nm": 47, "550 nm": 60, "633 nm": 71, "650 nm": 72}, "permittivity_at_633_nm": {"ε1": -11, "ε2": 9.5}, "interband_ε2": {"0.5 eV": 82, "0.75 eV": 60, "1 eV": 40, "1.25 eV": 25, "1.5 eV": 19, "2 eV": 8.7, "3 eV": 6.3, "5 eV": 5.0}, "plasmonic_quality_−ε1/ε2_at_633_nm": 1.2, "colour_CIELAB": {"L*": 82, "a*": 6, "b*": 14, "C*": 15}, "sunlight_absorbed_by_an_opaque_piece_percent": 33, "daylight_through_a_10_nm_film_percent": 46, "width_of_hyperbolic_range_eV": 0.0, "absorption_of_a_small_sphere_in_water_um2_per_um3": {"400 to 700 nm": 32, "700 to 1350 nm": 4.4}, "mean_interband_ε2_from_800_to_2500_nm": 43}, "ground_state": {"method": "r²SCAN", "program": "dft", "energy_above_hull_meV_per_atom": 59, "magnetic_order": "none"}, "notes_on_the_results": {"notes": ["The free electrons' plasma energy is 3.86 eV (3.7 across c and 4.1 along c). The mean ε₁ first rises through zero at 3.97 eV, but with an ε₂ of 5.1 that is too damped to count as a plasmon. The mean ε has no plasmon up to 22 eV.", "The mean ε₂ of the transitions between bands is already over 1 at 0.3 eV, the lowest energy that is looked at, so no onset is given.", "At 633 nm, depending on the polarisation, it reflects 69% across c and 75% along c, a contrast of 7 points by the unrounded values.", "The absorption of a small sphere of it in water has no strong, clear peak between 0.5 and 5 eV, but rises to 69 μm² per μm³ by 5 eV. The sphere's plasmon needs ε₁ near −3.5 and a small ε₂.", "From 3.69 eV to 5.24 eV, ε₁ is negative for one polarisation and positive for another, and that is the widest of several such stretches. But to count as hyperbolic it has to be larger in size than ε₂ in both, and no such range is 0.05 eV wide. Within that stretch it comes nearest at 4.38 eV, where ε is 0.97 + 5.3i across c and −0.81 + 4.4i along c."]}, "run_times": {"this_property": ["r²SCAN single point with independent-particle optics (12 atoms, 256 k-points, 193 bands, k·p interpolation between the k-points): 2.0 min on 4 vCPUs (AMD EPYC)."]}}